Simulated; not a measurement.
{"formula": "Cs2I4O11", "space_group": "P2_1/c", "property": "band gap", "method": {"name": "HSE06, without phonons or spin–orbit coupling, but for the values that name the coupling", "program": "dft", "known_error": "In our tests on crystals other than halides to which it gave 4 to 6 eV, HSE06 missed 14 measured band gaps by 0.4 eV on average, nearly always too narrow, and 28 edges of absorption by as much, either way."}, "notes": ["HSE06's band edges were sought on its k-mesh, at points where the ground state's bands lie at or near their edges, and where its own levels pointed to a narrower gap. So a place that symmetry doesn't fix is usually taken from those bands, and is only rough.", "The change that spin–orbit coupling makes to the gap is from HSE06 made self-consistent with it.", "Coordinates of k are in the reciprocal axes of the conventional cell."], "structure": {"cell": {"a": 12.818, "b": 7.474, "c": 16.241, "beta": 121.85}, "sites": [["Cs", "4e", 0.1247, 0.2459, 0.0606], ["Cs", "4e", 0.37, 0.2474, 0.4288], ["I", "4e", 0.009, 0.5166, 0.2343], ["I", "4e", 0.2324, 0.7207, 0.731], ["I", "4e", 0.27, 0.7232, 0.4953], ["I", "4e", 0.4929, 0.037, 0.738], ["O", "4e", 0.0613, 0.7455, 0.7202], ["O", "4e", 0.0776, 0.5317, 0.8936], ["O", "4e", 0.1074, 0.1147, 0.2501], ["O", "4e", 0.1583, 0.6781, 0.6033], ["O", "4e", 0.1635, 0.548, 0.4208], ["O", "4e", 0.2371, 0.5387, 0.2347], ["O", "4e", 0.3286, 0.7066, 0.9201], ["O", "4e", 0.3867, 0.1142, 0.2433], ["O", "4e", 0.3975, 0.0349, 0.6078], ["O", "4e", 0.3979, 0.5791, 0.5774], ["O", "4e", 0.4109, 0.7452, 0.7521]], "relaxed_in": "r²SCAN", "starting_structure": "a measured one from the Crystallography Open Database"}, "values": {"band_gap_eV": 4.33, "gap_type": "indirect", "valence_top_at": "Γ", "conduction_bottom_at": "near k = (0.43, 0.33, −0.2)", "least_direct_gap_eV": 4.42, "least_direct_gap_at": "near k = (0.3, 0.26, −0.12)", "band_gap_with_spin_orbit_eV": 4.26, "least_direct_gap_with_spin_orbit_eV": 4.35}, "ground_state": {"method": "r²SCAN", "program": "dft", "energy_above_hull_meV_per_atom": 0, "band_gap_eV": 3.5, "band_gap_with_spin_orbit_eV": 3.43, "magnetic_order": "none"}, "run_times": {"this_property": ["HSE06 single point with band energies, 2 runs (68 atoms, 4 k-points): 1.8 min (bands at 2 k-points) and 2.1 min (bands at 8 k-points) on 32 vCPUs (Intel Xeon).", "HSE06+SOC single point with band energies (68 atoms, 4 k-points, bands at 2 k-points): 13 min on 32 vCPUs (Intel Xeon).", "Together these used 9.1 vCPU-hours."]}}